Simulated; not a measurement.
{"formula": "Pt2AuB", "space_group": "R3m", "property": "electric field gradients and quadrupole couplings", "method": {"name": "r²SCAN", "program": "dft", "known_error": "These runs use's own PAW data, which differ from the ground state's."}, "notes": ["The gradients are for atoms at rest. Vzz is the tensor's principal value of largest size. A coupling is the size of eQVzz/h, for the isotope's tabulated quadrupole moment Q (Stone, IAEA, INDC(NDS)-0833, 2021). A site's number counts its element's sites in the structure's order.", "Spin–orbit coupling is left out, which can move the gradients at and beside Pt and Au. In our tests it moved some heavy elements' by next to nothing, and Bi's in Bi₂Se₃ by over half."], "caution": "Some of these results are doubtful; see the notes after them.", "structure": {"cell": {"a": 3.22, "c": 19.357}, "sites": [["Pt", "3a", 0, 0, 0], ["Pt", "3a", 0, 0, 0.2203], ["Au", "3a", 0, 0, 0.4435], ["B", "3a", 0, 0, 0.6114]], "relaxed_in": "r²SCAN", "starting_structure": "a calculated one from the Alexandria database"}, "values": {"sites": {"Pt1": {"Vzz_1e21_V_per_m2": -9.57, "asymmetry": 0.0}, "Pt2": {"Vzz_1e21_V_per_m2": -12.3, "asymmetry": 0.0}, "Au": {"Vzz_1e21_V_per_m2": -18.0, "asymmetry": 0.0, "Vzz_axis": "along c", "isotope": "197Au", "quadrupole_coupling_size_MHz": 238, "highest_NQR_line_MHz": 119}, "B": {"Vzz_1e21_V_per_m2": 0.5, "asymmetry": 0.0, "isotope": "11B", "quadrupole_coupling_size_MHz": 0.495, "highest_NQR_line_MHz": 0.247}}}, "ground_state": {"method": "r²SCAN", "program": "dft", "energy_above_hull_meV_per_atom": 100, "magnetic_order": "none"}, "notes_on_the_results": {"notes": ["By Löwdin's projections in the DFT code, Au's d orbitals hold 9.73 electrons, and dxy + dx²−y² − (dxz + dyz)/2 − dz² is +0.04, with z along the axis of Vzz. These counts move charge from anions to cations, so they compare only between sites with like neighbours, and to about 0.03 electron. A positive imbalance makes Vzz more positive, but uneven p orbitals, which aren't counted, often outweigh it.", "The gradient at Pt1 and Pt2 is what is left of large parts that cancel.", "The gradient at Au is less sure than the known error says. Those of linear gold(I) were 11 to 38% too small, and those of square-planar gold(III) up to 1.9 mm/s off, most of all where the measured one is near zero.", "At Pt1, Pt2 and B, a coarser mesh of k-points may change the gradient by up to a quarter, or by 0.04 × 10²¹ V/m² where it is small.", "We haven't compared a gradient at Pt1 and Pt2 with measurement, so the known error doesn't cover it."]}, "run_times": {"this_property": ["r²SCAN single point with electric field gradients (4 atoms, 17,150 k-points): 11 min on 4 vCPUs (Intel Xeon).", "r²SCAN single point with electric field gradients on a coarser k-mesh as a check (4 atoms, 8,000 k-points): 84 s on 4 vCPUs (Intel Xeon).", "r²SCAN single point (4 atoms, 4,096 k-points): 39 s on 4 vCPUs (Intel Xeon).", "Together these used 53 vCPU-minutes."]}}